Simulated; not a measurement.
{"formula": "SrSn2", "space_group": "P-3m1", "property": "Mössbauer parameters", "of": {"nucleus": "119Sn"}, "method": {"name": "r²SCAN", "program": "dft", "known_error": "These runs use's own PAW data, which differ from the ground state's."}, "notes": ["The parameters are for atoms at rest. Velocities are for the γ ray of 23.87 keV. The splitting has the sign of eQVzz, for the excited level's tabulated quadrupole moment Q of −132 mb (Stone, IAEA, INDC(NDS)-0833, 2021).", "The isomer shift is against CaSnO₃ or SnO₂, from the density at the nucleus by a straight line that is fitted to the measured shifts of 27 sites. How well it ranks similar crystals hasn't been tested.", "Spin–orbit coupling is left out, which can move the gradients at and beside Sn. In our tests it moved some heavy elements' by next to nothing, and Bi's in Bi₂Se₃ by over half."], "caution": "The crystal's structure or ground state is in some doubt; see the notes after the results.", "structure": {"cell": {"a": 4.583, "c": 5.461}, "sites": [["Sr", "1a", 0, 0, 0], ["Sn", "2d", "1/3", "2/3", 0.3873]], "relaxed_in": "r²SCAN", "starting_structure": "a calculated one, made by putting other elements into a structure from the Materials Project or the Crystallography Open Database and relaxing it with the learned potential PET-OMat"}, "values": {"sites": {"Sn": {"isomer_shift_mm_per_s": 2.11, "quadrupole_splitting_mm_per_s": 0.65, "Vzz_1e21_V_per_m2": -7.83, "asymmetry": 0, "Vzz_axis": "along c"}}}, "ground_state": {"method": "r²SCAN", "program": "dft", "energy_above_hull_meV_per_atom": 12, "magnetic_order": "none"}, "notes_on_the_results": {"notes": ["By Löwdin's projections in the DFT code, Sn's valence shell holds 1.38 s and 2.79 p electrons, of which the p orbital along the axis of Vzz holds 1.03 electrons, and the two across it 0.88 each on average. These counts move charge from anions to cations, so they compare only between sites with like neighbours, and to about 0.03 electron. In our tests an imbalance of under 0.2 electron followed the gradient poorly. In a few test crystals an s electron was worth about +3.6 mm/s of shift, and a p electron −0.4.", "The remaining notes are on the crystal's structure and ground state.", "The crystal lies 12 meV per atom above another structure of this formula, one built by analogy with a form of CaGe₂, in space group P6_3mc."]}, "run_times": {"this_property": ["r²SCAN single point with electric field gradients (3 atoms, 12,348 k-points): 90 s on 4 vCPUs (Intel Xeon).", "r²SCAN single point with electric field gradients on a coarser k-mesh as a check (3 atoms, 3,888 k-points): 28 s on 4 vCPUs (Intel Xeon).", "r²SCAN single point (3 atoms, 448 k-points): 9 s on 4 vCPUs (Intel Xeon).", "Together these used 8.5 vCPU-minutes."]}}